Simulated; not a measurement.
{"formula": "LaTi2Al20", "space_group": "Fd-3m", "property": "formation and cohesive energy", "units": {"formation energy": "eV per atom", "cohesive energy": "eV per atom"}, "notes": ["The measured volume is a single paper's, mostly at room temperature, and other papers' can differ from it by 1 or 2%.", "These energies are for 0 K, without zero-point motion, and without spin–orbit coupling unless their method names it.", "The starting structure is a measured one from the Crystallography Open Database, with 46 atoms in the primitive cell.", "Each ground state has the lowest of a few collinear magnetic orders, which needn't be the real crystal's.", "A method without structure_from relaxed the crystal itself. Its time sums all of its runs on this crystal, with any search of magnetic orders. A method with structure_from starts from that ground state, whose runs its time leaves out, and so does one with relaxed_again_from, which then relaxes the crystal by its own method. Runs on elements and free atoms, which many crystals share, are mostly left out too. Machines differ, so like runs' times can differ severalfold. K-points are counted before symmetry."], "calculated": {"the local density approximation": [{"method": "LDA", "program": "our DFT code", "notes": ["Its PAW files were made for PBE, and in tests two programs' LDA formation energies typically differed by 0.01 eV per atom, and by 0.02 in oxides."], "values": {"formation energy": -0.259}, "volume_above_measured_percent": -5.0, "magnetic_order": "none", "vCPU_hours": 0.27, "longest_run": "Our DFT code, LDA single point (46 atoms, 16 k-points, spin-polarised): 35 s on 4 vCPUs (AMD EPYC)"}], "GGAs": [{"method": "AM05", "program": "VASP 6.6.1", "values": {"formation energy": -0.245}, "volume_above_measured_percent": -3.0, "magnetic_order": "none"}, {"method": "BLYP", "program": "our DFT code", "values": {"formation energy": -0.267}, "volume_above_measured_percent": 4.3, "magnetic_order": "none", "vCPU_hours": 0.25, "longest_run": "Our DFT code, BLYP single point (46 atoms, 16 k-points, spin-polarised): 40 s on 4 vCPUs (AMD EPYC)"}, {"method": "PBE", "program": "our DFT code", "values": {"formation energy": -0.245}, "volume_above_measured_percent": -0.3, "magnetic_order": "none", "vCPU_hours": 0.38, "longest_run": "Our DFT code, PBE single point (46 atoms, 16 k-points, spin-polarised): 39 s on 4 vCPUs (AMD EPYC)"}, {"method": "PBEsol", "program": "our DFT code", "values": {"formation energy": -0.249}, "volume_above_measured_percent": -2.6, "magnetic_order": "none", "vCPU_hours": 0.28, "longest_run": "Our DFT code, PBEsol single point (46 atoms, 16 k-points, spin-polarised): 39 s on 4 vCPUs (AMD EPYC)"}, {"method": "revPBE", "program": "our DFT code", "values": {"formation energy": -0.24}, "volume_above_measured_percent": 1.2, "magnetic_order": "none", "vCPU_hours": 0.27, "longest_run": "Our DFT code, revPBE single point (46 atoms, 16 k-points, spin-polarised): 39 s on 4 vCPUs (AMD EPYC)"}, {"method": "RPBE", "program": "our DFT code", "values": {"formation energy": -0.239}, "volume_above_measured_percent": 1.7, "magnetic_order": "none", "vCPU_hours": 0.29, "longest_run": "Our DFT code, RPBE single point (46 atoms, 16 k-points, spin-polarised): 40 s on 4 vCPUs (AMD EPYC)"}], "GGAs with dispersion forces": [{"method": "BEEF-vdW", "program": "VASP 6.6.1", "values": {"formation energy": -0.246}, "volume_above_measured_percent": -1.0, "magnetic_order": "none"}, {"method": "optB86b-vdW", "program": "VASP 6.6.1", "values": {"formation energy": -0.258}, "volume_above_measured_percent": -1.1, "magnetic_order": "none"}, {"method": "optB88-vdW", "program": "VASP 6.6.1", "values": {"formation energy": -0.269}, "volume_above_measured_percent": 0.1, "magnetic_order": "none"}, {"method": "PBE+D3", "program": "our DFT code", "values": {"formation energy": -0.24}, "volume_above_measured_percent": -4.3, "magnetic_order": "none", "vCPU_hours": 0.34, "longest_run": "Our DFT code, PBE+D3 single point (46 atoms, 16 k-points, spin-polarised): 39 s on 4 vCPUs (AMD EPYC)"}, {"method": "rev-vdW-DF2", "program": "VASP 6.6.1", "values": {"formation energy": -0.259}, "volume_above_measured_percent": -1.0, "magnetic_order": "none"}, {"method": "revPBE+D3", "program": "our DFT code", "values": {"formation energy": -0.232}, "volume_above_measured_percent": -6.3, "magnetic_order": "none", "vCPU_hours": 0.26, "longest_run": "Our DFT code, revPBE+D3 single point (46 atoms, 16 k-points, spin-polarised): 39 s on 4 vCPUs (AMD EPYC)"}, {"method": "rVV10", "program": "VASP 6.6.1", "values": {"formation energy": -0.238}, "volume_above_measured_percent": -0.5, "magnetic_order": "none"}, {"method": "vdW-DF-cx", "program": "VASP 6.6.1", "values": {"formation energy": -0.256}, "volume_above_measured_percent": -1.6, "magnetic_order": "none"}, {"method": "vdW-DF2", "program": "VASP 6.6.1", "values": {"formation energy": -0.254}, "volume_above_measured_percent": 3.6, "magnetic_order": "none"}, {"method": "vdW-DF3-opt2", "program": "VASP 6.6.1", "values": {"formation energy": -0.26}, "volume_above_measured_percent": -1.3, "magnetic_order": "none"}], "meta-GGAs": [{"method": "LAK", "program": "VASP 6.6.1", "values": {"formation energy": -0.232}, "volume_above_measured_percent": -1.8, "magnetic_order": "none", "notes_on_the_results": {"notes": ["Its formation energy is from double hcp La (space group P6_3/mmc, antiferromagnetic in LAK, unlike the real metal), ω-Ti (space group P6/mmm, ferrimagnetic in LAK, unlike the real metal; LAK puts this form 16 meV per atom lower than hcp Ti) and fcc Al (space group Fm-3m)."]}}, {"method": "MS2", "program": "VASP 6.6.1", "values": {"formation energy": -0.263}, "volume_above_measured_percent": -2.5, "magnetic_order": "none"}, {"method": "revTPSS", "program": "VASP 6.6.1", "notes": ["In our tests this functional took one or more elements, which it isn't run on, to energies that seem too low by over 0.1 eV per atom. A compound could do the same."], "values": {"formation energy": -0.247}, "volume_above_measured_percent": -2.6, "magnetic_order": "none"}, {"method": "r²SCAN", "program": "our DFT code", "values": {"formation energy": -0.247, "cohesive energy": 3.95}, "volume_above_measured_percent": -2.4, "magnetic_order": "none", "vCPU_hours": 0.29, "longest_run": "Our DFT code, r²SCAN single point with band energies (46 atoms, 4×4×4 k-mesh, bands at 32 k-points): 21 s on 16 vCPUs (Intel Xeon)", "notes_on_the_results": {"notes": ["Its formation energy is from double hcp La (space group P6_3/mmc), ω-Ti (space group P6/mmm, lower in r²SCAN than its usual form) and fcc Al (space group Fm-3m)."]}}, {"method": "r²SCAN", "program": "VASP 6.6.1", "values": {"formation energy": -0.248, "cohesive energy": 3.96}, "volume_above_measured_percent": -2.6, "magnetic_order": "none", "notes_on_the_results": {"notes": ["Its formation energy is from double hcp La (space group P6_3/mmc), ω-Ti (space group P6/mmm, lower in r²SCAN than its usual form) and fcc Al (space group Fm-3m)."]}}, {"method": "r²SCAN+D3", "program": "our DFT code", "values": {"formation energy": -0.244}, "volume_above_measured_percent": -4.1, "magnetic_order": "none", "vCPU_hours": 0.34, "longest_run": "Our DFT code, r²SCAN+D3 single point (46 atoms, 16 k-points, spin-polarised): 18 s on 4 vCPUs (AMD EPYC)"}, {"method": "r²SCAN+D4", "program": "our DFT code", "values": {"formation energy": -0.246}, "volume_above_measured_percent": -3.4, "magnetic_order": "none", "vCPU_hours": 0.33, "longest_run": "Our DFT code, r²SCAN+D4 relaxation (46 atoms, 4×4×4 k-mesh, 4 steps): 19 s on 16 vCPUs (AMD EPYC)"}, {"method": "r²SCAN+rVV10", "program": "our DFT code", "values": {"formation energy": -0.247, "cohesive energy": 4.11}, "volume_above_measured_percent": -2.8, "magnetic_order": "none", "vCPU_hours": 0.36, "longest_run": "Our DFT code, r²SCAN+rVV10 single point with band energies (46 atoms, 4×4×4 k-mesh, bands at 32 k-points): 26 s on 16 vCPUs (AMD EPYC)", "notes_on_the_results": {"notes": ["Its formation energy is from double hcp La (space group P6_3/mmc), ω-Ti (space group P6/mmm, lower in r²SCAN+rVV10 than its usual form) and fcc Al (space group Fm-3m)."]}}, {"method": "SCAN", "program": "VASP 6.6.1", "values": {"formation energy": -0.266}, "volume_above_measured_percent": -2.6, "magnetic_order": "ferromagnetic, undecided", "notes_on_the_results": {"notes": ["Its formation energy is from double hcp La (space group P6_3/mmc), ω-Ti (space group P6/mmm, ferrimagnetic in SCAN, unlike the real metal; SCAN puts this form 27 meV per atom lower than hcp Ti) and fcc Al (space group Fm-3m)."]}}], "hybrid functionals": [{"method": "B3LYP", "program": "our DFT code", "values": {}, "volume_above_measured_percent": 1.5, "magnetic_order": "none", "vCPU_hours": 8.0, "longest_run": "Our DFT code, B3LYP single point (46 atoms, 16 k-points, spin-polarised): 11 min on 16 vCPUs (Intel Xeon)"}, {"method": "HSE06", "program": "our DFT code", "values": {"formation energy": -0.28}, "volume_above_measured_percent": -1.7, "magnetic_order": "none", "vCPU_hours": 5.6, "longest_run": "Our DFT code, HSE06 single point (46 atoms, 16 k-points, spin-polarised): 7.2 min on 16 vCPUs (Intel Xeon)", "notes_on_the_results": {"notes": ["Its formation energy is from double hcp La (space group P6_3/mmc), ω-Ti (space group P6/mmm, ferrimagnetic in the lowest state that our search found in HSE06, unlike the real metal; HSE06 puts this form 38 meV per atom lower than hcp Ti) and fcc Al (space group Fm-3m)."]}}, {"method": "HSE06+D3", "program": "our DFT code", "values": {"formation energy": -0.277}, "volume_above_measured_percent": -6.7, "magnetic_order": "none", "vCPU_hours": 5.4, "longest_run": "Our DFT code, HSE06+D3 single point (46 atoms, 16 k-points, spin-polarised): 6.3 min on 16 vCPUs (AMD EPYC)", "notes_on_the_results": {"notes": ["Its formation energy is from double hcp La (space group P6_3/mmc), ω-Ti (space group P6/mmm, ferrimagnetic in the lowest state that our search found in HSE06+D3, unlike the real metal; HSE06+D3 puts this form 37 meV per atom lower than hcp Ti) and fcc Al (space group Fm-3m)."]}}, {"method": "HSEsol", "program": "our DFT code", "values": {"formation energy": -0.286}, "volume_above_measured_percent": -3.3, "magnetic_order": "none", "vCPU_hours": 6.1, "longest_run": "Our DFT code, HSEsol single point (46 atoms, 16 k-points, spin-polarised): 9.2 min on 16 vCPUs (Intel Xeon)", "notes_on_the_results": {"notes": ["Its formation energy is from double hcp La (space group P6_3/mmc), ω-Ti (space group P6/mmm, ferrimagnetic in the lowest state that our search found in HSEsol, unlike the real metal; HSEsol puts this form 27 meV per atom lower than hcp Ti) and fcc Al (space group Fm-3m)."]}}, {"method": "PBE0", "program": "our DFT code", "values": {}, "volume_above_measured_percent": -2.1, "magnetic_order": "none", "vCPU_hours": 8.6, "longest_run": "Our DFT code, PBE0 single point (46 atoms, 16 k-points, spin-polarised): 11 min on 16 vCPUs (AMD EPYC)"}, {"method": "r²SCAN0", "program": "our DFT code", "values": {}, "volume_above_measured_percent": -3.1, "magnetic_order": "none", "vCPU_hours": 9.8, "longest_run": "Our DFT code, r²SCAN0 single point (46 atoms, 16 k-points, spin-polarised): 14 min on 16 vCPUs (Intel Xeon)"}, {"method": "r²SCANh", "program": "our DFT code", "values": {}, "volume_above_measured_percent": -2.7, "magnetic_order": "none", "vCPU_hours": 8.4, "longest_run": "Our DFT code, r²SCANh single point (46 atoms, 16 k-points, spin-polarised): 9.9 min on 16 vCPUs (Intel Xeon)"}]}, "without_a_value": [{"methods": ["OFR2 in VASP"], "why": "Our set-up doesn't run it."}]}